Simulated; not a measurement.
{"formula": "C5H7FO4", "space_group": "P2_1/c", "property": "Bader charges", "method": {"name": "r²SCAN+rVV10, with Bader's analysis of the density", "program": "our DFT code", "known_error": "In our tests on over 100 crystals, our DFT code's and VASP's mean charges of an element differed by 0.01 e in the median, and by about 0.3 e at most, in perchlorates, where our DFT code's match a calculation with all the electrons."}, "notes": ["Sites are numbered by element in the order of the structure's list, and are given only where an element's atoms differ by 0.05 e or more.", "A Bader charge is not an oxidation state: in a salt it's usually smaller, and in an alloy it also counts how the atoms share the space.", "Our own script averages the atoms' charges, and gives any maximum of the density on a bond between two like atoms of a non-metal or metalloid to those atoms.", "The remaining notes are on the crystal's structure and ground state.", "In a crystal of molecules, the gap in r²SCAN+rVV10 was typically 35 to 45% narrower than by G₀W₀ in our tests."], "structure": {"cell": {"a": 6.057, "b": 10.38, "c": 9.189, "beta": 93.1}, "sites": [["C", "4e", 0.0136, 0.1208, 0.2381], ["C", "4e", 0.0679, 0.5007, 0.1849], ["C", "4e", 0.0777, 0.6373, 0.419], ["C", "4e", 0.3787, 0.1049, 0.6023], ["C", "4e", 0.4034, 0.6581, 0.5676], ["H", "4e", 0.0316, 0.7062, 0.1999], ["H", "4e", 0.3132, 0.1115, 0.4901], ["H", "4e", 0.3392, 0.1922, 0.661], ["H", "4e", 0.3427, 0.583, 0.6376], ["H", "4e", 0.3721, 0.7529, 0.6133], ["H", "4e", 0.4217, 0.1457, 0.9494], ["H", "4e", 0.4443, 0.5879, 0.8922], ["O", "4e", 0.0384, 0.1413, 0.9781], ["O", "4e", 0.0542, 0.5841, 0.8602], ["O", "4e", 0.2836, 0.5056, 0.1718], ["O", "4e", 0.2947, 0.648, 0.4239], ["F", "4e", 0.2406, 0.1143, 0.2381]], "relaxed_in": "r²SCAN+rVV10", "starting_structure": "a measured one from the Crystallography Open Database"}, "values": {"mean_charges_e": {"C": 0.95, "H": 0.09, "O": -1.19, "F": -0.67}, "charges_of_unlike_sites_e": {"C1": 0.54, "C2": 1.73, "C3": 1.74, "C4": 0.38, "C5": 0.38, "H1": 0.16, "H2": 0.07, "H3": 0.08, "H4": 0.09, "H5": 0.06, "H6": 0.1, "H7": 0.1, "O1": -1.23, "O2": -1.22, "O3": -1.15, "O4": -1.15}, "mean_basin_volumes_Å3": {"C": 6.6, "H": 5.5, "O": 14.8, "F": 13.8}}, "ground_state": {"method": "r²SCAN+rVV10", "program": "our DFT code", "energy_above_hull_meV_per_atom": 251, "magnetic_order": "none"}, "notes_on_the_results": {"notes": ["The remaining notes are on the crystal's structure and ground state.", "Its volume ends 6% smaller than in the measured structure from which it began. The calculation leaves out thermal and zero-point expansion."]}, "run_times": {"this_property": ["Our DFT code, r²SCAN+rVV10 single point with Bader charges (68 atoms, 72 k-points): 38 s on 16 vCPUs (Intel Xeon)."]}}